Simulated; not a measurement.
{"formula": "Ga2GeS4", "space_group": "Cccm", "property": "spin–orbit splittings at the band edges", "method": {"name": "r²SCAN with spin–orbit coupling", "program": "dft", "known_error": "In our tests on 11 semiconductors with no atom heavier than tellurium, r²SCAN's split-off energies were typically 5% under the measured ones (in Carrier and Wei, arXiv:cond-mat/0403409), while its gaps are usually too narrow, and its spin splittings have had only one test against measurement (Sakano et al., arXiv:1205.3005)."}, "notes": ["The bands, and so the gap, were made self-consistent with spin–orbit coupling, with no atom moved.", "The crystal has an inversion, which with time reversal keeps every level twofold, so no band's spins are split.", "Coordinates of k are in the reciprocal axes of the conventional cell.", "The remaining notes are on the crystal's structure and ground state.", "The gap in r²SCAN is typically 20 to 30% too narrow, by our tests."], "caution": "The crystal's structure or ground state is in some doubt; see the notes after the results.", "structure": {"cell": {"a": 6.009, "b": 9.912, "c": 9.918}, "sites": [["Ge", "4a", 0, 0, 0.25], ["Ga", "8l", 0.002, 0.2682, 0], ["S", "8k", 0.25, 0.25, 0.1741], ["S", "8l", 0.2237, 0.9224, 0]], "relaxed_in": "r²SCAN", "starting_structure": "a guess, made by putting other elements into a known structure and scaling its cell"}, "values": {"r²SCAN_gap_without_the_coupling_eV": 2.29, "r²SCAN_gap_with_the_coupling_eV": 2.29, "valence_top_at": "near k = (0.17, 1, 0)", "conduction_bottom_at": "near k = (0.16, 0.84, 0.49)", "valence_spin_splitting_meV": 0, "valence_spin_splitting_coefficient_α_eV_Å": 0, "conduction_spin_splitting_meV": 0, "conduction_spin_splitting_coefficient_α_eV_Å": 0}, "ground_state": {"method": "r²SCAN", "program": "dft", "energy_above_hull_meV_per_atom": 135, "magnetic_order": "none"}, "notes_on_the_results": {"notes": ["Without the coupling, neither edge is a threefold level that lies clear of the other bands, so no split-off energy is given.", "The remaining notes are on the crystal's structure and ground state.", "The crystal's relaxation moved far from the starting structure."]}, "run_times": {"this_property": ["r²SCAN+SOC single point with band energies (14 atoms, 32 k-points, with a search for the band edges over many further k-points): 27 s on 16 vCPUs (AMD EPYC)."]}}